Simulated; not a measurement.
{"formula": "Na5Sn2", "space_group": "R-3m", "property": "relaxed structure and formation energy", "method": {"name": "r²SCAN", "program": "dft", "known_error": "On alloys and other crystals with few anions or none in our tests, it missed measured formation enthalpies by 0.05 eV per atom and volumes by 1.5% on average. Its competing phases and elements may have used one too. Put on one zero, their energies agreed within 0.13 meV per atom in nine of ten, but about one magnetic run in fifty ended in another state."}, "notes": ["A learned potential took the relaxation's first steps, and DFT finished it. No distortion of lower symmetry was looked for, except any that an order of spins or orbitals brings, so the crystal may be unstable against one.", "The values with spin–orbit coupling rest on a further run, with no atom moved. All the others leave it out.", "The hull is built from a list of measured and predicted phases of these elements, in the same method. Most of those were relaxed by a learned potential and then loosely by DFT, which in a few left the potential's cell as it was.", "The states at the Fermi level are averaged over about 0.1 eV.", "A label such as Na1 counts that element's sites, in the structure's order.", "The formation energy is relative to bcc Na and grey Sn.", "Our list of phases has no other structure of this formula, so none was compared.", "r²SCAN puts grey tin, the reference for Sn, about 0.1 eV per atom too far below white tin, the metal (against the real difference in Mehl et al., arXiv:2010.07168). So a metal's formation energy can be about 0.1 eV too high for each Sn atom, as our fit to measured intermetallics also finds, with a wide scatter. That changes its energy above the hull only where elemental Sn is a competing phase."], "values": {"formation_energy_eV_per_atom": -0.241, "energy_above_hull_meV_per_atom": 0, "cohesive_energy_eV_per_atom": 1.94, "band_gap_eV": 0.0, "states_at_fermi_level_per_eV_per_atom": 0.25, "unenhanced_sommerfeld_coefficient_mJ_per_K2_per_mol_of_atoms": 0.6, "density_g_per_cm3": 3.11, "volume_Å3_per_atom": 26.86, "magnetic_order": "none", "formation_energy_with_spin_orbit_eV_per_atom": -0.242, "band_gap_with_spin_orbit_eV": 0.0, "states_at_fermi_level_with_spin_orbit_per_eV_per_atom": 0.26, "dimensions_of_bonding": 3, "is_polar": false, "nearest_neighbours_Å": {"Sn–Sn": 2.98, "Na–Na": 3.16}, "neighbours": {"Na1": "8 Na (2 at 3.23 and 6 at 3.29 Å) and 6 Sn at 3.83 Å", "Na2": "8 Na (5 at 3.16 to 3.27 and 3 at 3.82 Å) and 6 Sn (3 at 3.28 and 3 at 3.69 Å)", "Na3": "10 Na (4 at 3.16 to 3.29 and 6 at 3.73 to 3.82 Å) and 4 Sn (1 at 3.24 and 3 at 3.35 Å)", "Sn": "1 Sn at 2.98 Å and 13 Na at 3.24 to 3.83 Å"}, "lowest_mixture_of_other_formulas": [{"formula": "Na13Sn5", "space_group": "P-3m1", "share_of_atoms": 0.735, "formation_energy_eV_per_atom": -0.238, "structure_is_by_analogy": true}, {"formula": "Na9Sn4", "space_group": "Cmcm", "share_of_atoms": 0.265, "formation_energy_eV_per_atom": -0.246, "structure_is_from": "the Materials Project"}], "energy_above_that_mixture_meV_per_atom": -1}, "structure": {"cell": {"a": 5.412, "c": 22.233}, "sites": [["Na", "3a", 0, 0, 0], ["Na", "6c", 0, 0, 0.1452], ["Na", "6c", 0, 0, 0.2874], ["Sn", "6c", 0, 0, 0.433]], "relaxed_in": "r²SCAN", "before_relaxation": {"source": "a calculated one from the Materials Project", "space_group": "R-3m", "cell": {"a": 5.403, "c": 22.238}, "sites": [["Na", "3a", 0, 0, 0], ["Na", "6c", 0, 0, 0.1455], ["Na", "6c", 0, 0, 0.2875], ["Sn", "6c", 0, 0, 0.433]]}}, "notes_on_the_results": {"notes": ["The relaxed crystal is itself among the listed phases, one from the Materials Project, and the Materials Project or the COD lists a sample in its space group.", "No moments survive from a start with parallel spins."]}, "run_times": {"relaxation_and_ground_state": ["r²SCAN single point, 4 runs (7 atoms): from 7 s (196 k-points, light settings) to 23 s (500 k-points) on 4 vCPUs, summing to 58 s.", "r²SCAN relaxation (7 atoms, 196 k-points, 5 steps): 12 s on 4 vCPUs (AMD EPYC).", "r²SCAN single point with band energies (7 atoms, 256 k-points, bands at 150 k-points): 7 s on 16 vCPUs (AMD EPYC).", "r²SCAN single point with density of states (7 atoms, 108 k-points, 864-point k-mesh for the density of states): 21 s on 4 vCPUs (Intel Xeon).", "r²SCAN+SOC single point with density of states (7 atoms, 108 k-points, 864-point k-mesh for the density of states): 12 s on 16 vCPUs (AMD EPYC).", "Together these used 11 vCPU-minutes."]}}